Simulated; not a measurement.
{"formula": "NiMn2Te2", "space_group": "Ibam", "property": "magnetic ground state among collinear orders", "method": {"name": "r²SCAN+rVV10", "program": "dft", "known_error": "On insulators without a U in our tests, it told rightly whether a magnet has a net moment or is an antiferromagnet in 124 of 135, missed measured ordered moments by 0.4 μB on average, and gave an order to 9 of 22 that really have none. Its competing phases and elements may have used any of our builds. Put on one zero, their energies agreed within 0.13 meV per atom in nine of ten, but about one magnetic run in fifty ended in another state."}, "notes": ["The moments are spins alone, and a site's is that within a sphere whose radius is about 0.4 of its atom's shortest bond.", "The values with spin–orbit coupling rest on a further run, with no atom moved and the spins started along c. All the others leave it out.", "Without a U, the gap in r²SCAN+rVV10 of a compound with moments on an open d shell can be several times too narrow."], "caution": "Some of these results are doubtful; see the notes after them.", "values": {"magnetic_order": "antiferromagnetic", "kind_of_order_is_decided_in_this_method": true, "net_moment_μB_per_formula_unit": 0.0, "site_moments_μB": {"Mn": [4.2, -4.2]}, "with_spin_orbit": {"sizes_of_spin_moments_μB": {"Mn": 4.2}}, "without_it_on_the_same_k_points": {"sizes_of_spin_moments_μB": {"Mn": 4.2}}, "list_of_orders": [{"order": "the ground state's order (spins opposed in all of the Mn–Mn pairs at 3.45 Å, all at 3.65 Å, all at 4.39 Å, none at 5.62 Å, all at 5.88 Å and none at 6.10 Å)", "energy_meV_per_magnetic_atom": -117}, {"order": "spins opposed in all of the Mn–Mn pairs at 3.45 Å, all at 3.65 Å, half at 4.39 Å, none at 5.62 Å, half at 5.88 Å and all at 6.10 Å", "energy_meV_per_magnetic_atom": -110}, {"order": "spins opposed in half of the Mn–Mn pairs at 3.45 Å, half at 3.65 Å, half at 4.39 Å, all at 5.62 Å, all at 5.88 Å and all at 6.10 Å", "energy_meV_per_magnetic_atom": -106}, {"order": "spins opposed in all of the Mn–Mn pairs at 3.45 Å, all at 3.65 Å, none at 4.39 Å, none at 5.62 Å, none at 5.88 Å and none at 6.10 Å", "energy_meV_per_magnetic_atom": -95}, {"order": "parallel spins", "energy_meV_per_magnetic_atom": 0}]}, "structure": {"cell": {"a": 6.099, "b": 11.679, "c": 5.616}, "sites": [["Ni", "4a", 0, 0, 0.25], ["Mn", "8j", 0.1913, 0.3913, 0], ["Te", "8j", 0.2417, 0.1388, 0]], "relaxed_in": "r²SCAN+rVV10", "starting_structure": "a calculated one from the Alexandria database"}, "ground_state": {"method": "r²SCAN+rVV10", "program": "dft", "energy_above_hull_meV_per_atom": 94}, "notes_on_the_results": {"notes": ["By their coarse meshes of k-points, the list's energies can be several meV off.", "The crystal's relaxation moved far from the starting structure.", "The crystal's strongest bonds, judged by their lengths, formed layers before its relaxation, and now form a three-dimensional network.", "Spins are opposed in all of the Mn–Mn pairs at 3.45 Å and in all at 3.65 Å. The spins form (011) layers 1.1 to 1.4 Å apart, two up and two down. The pairs that Te bridges at over 140° are Mn–Te–Mn at 5.62 Å (158°) and 6.10 Å (167°), all parallel; and Mn–Te–Mn at 5.88 Å (178°), all opposed.", "This is the lowest state found from 27 collinear starts. The list's distances and energies, per Mn, are from rougher runs with fewer k-points, on one structure close to the final one. With the two compared states relaxed and with the full k-points, this state lies 64 meV per Mn below parallel spins. The list leaves out further states, from −93 up. In the list, the states at −95 and 0 are metals."]}}